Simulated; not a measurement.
{"formula": "C12H10CdN2O8", "space_group": "P2/c", "property": "doping limits", "method": {"name": "r²SCAN+rVV10 supercells of the charged native defects, at one k-point, corrected for their size, and set against HSE06's band edges", "program": "VASP 6.6.1, with our DFT code for the band edges and the permittivity, and pydefect 0.10.1 for the correction", "known_error": "Where two crystals' limits differed by 0.75 eV or more, the one with the lower value had reached the higher measured carrier density in 26 of 26 p-type pairs, mostly against three oxides, and 36 of 47 n-type ones, and in wide gaps the limits can be too hopeful by 0.7 eV or more."}, "notes": ["A limit is the Fermi level at which the first of these native defects costs nothing, and says nothing of whether a dopant dissolves or is shallow.", "The remaining notes are on the crystal's structure and ground state.", "The gap in r²SCAN+rVV10 is typically 20 to 30% too narrow, by our tests."], "caution": "Some of these results are doubtful; see the notes after them.", "values": {"host_band_gap_eV": 3.53, "p_type_limit_above_valence_band_eV": null, "n_type_limit_below_conduction_band_eV": null, "growth_for_these_limits": "the one that needs the least gas"}, "structure": {"cell": {"a": 8.299, "b": 7.274, "c": 10.585, "beta": 93.49}, "sites": [["N", "4g", 0.3508, 0.131, 0.1302], ["H", "4g", 0.0816, 0.2535, 0.5337], ["H", "4g", 0.1197, 0.1005, 0.6403], ["H", "4g", 0.2014, 0.071, 0.9725], ["H", "4g", 0.3559, 0.3565, 0.5916], ["H", "4g", 0.3853, 0.2082, 0.8222], ["Cd", "2e", 0, 0.5786, 0.25], ["C", "4g", 0.2555, 0.3874, 0.3465], ["C", "4g", 0.3155, 0.1327, 0.0033], ["C", "4g", 0.4042, 0.2921, 0.3996], ["C", "4g", 0.4191, 0.2116, 0.9226], ["C", "4g", 0.4377, 0.2908, 0.5297], ["C", "4g", 0.488, 0.2137, 0.1806], ["O", "4g", 0.0405, 0.1951, 0.6095], ["O", "4g", 0.1315, 0.388, 0.41], ["O", "4g", 0.253, 0.0512, 0.2042], ["O", "4g", 0.2604, 0.4717, 0.2428]], "relaxed_in": "r²SCAN+rVV10", "starting_structure": "a measured one from the Crystallography Open Database"}, "ground_state": {"method": "r²SCAN+rVV10", "program": "our DFT code", "energy_above_hull_meV_per_atom": 294, "magnetic_order": "none"}, "notes_on_the_results": {"notes": ["The limits are from vacancies of N, H, Cd, C and O; the vacancies of whole C₁₂N₂H₆O₆ and H₂O groups; interstitial N, H, Cd, C and O; the antisites N on H, N on Cd, N on C, N on O, H on N, H on Cd, H on C, H on O, Cd on N, Cd on H, Cd on C, Cd on O, C on N, C on H, C on Cd, C on O, O on N, O on H, O on Cd and O on C. Of the sites of H, C and O, only three each were calculated. Net charges are in brackets, with any spin. The elements' usual charges are no guide here, so each is taken with its electrons paired at growing charges of both signs, up to one that is too great for it, and beyond 4 only as far as its ions' full charges lead. Unpaired electrons are tried where one of those states has a level for them. A listed state needn't be the defect's stable one anywhere in the gap, and at a high charge may include carriers that the host traps beside it. A defect that rebuilds its bonds in a way that wasn't calculated may cost less, which would make a limit too hopeful. No group was calculated as an interstitial. The supercell has 132 atoms, and its images lie 11.0 Å apart. There, at one mean-value k-point, away from Γ, VASP relaxed 555 defect structures with PBEsol, and then, with r²SCAN+rVV10, each defect's best at each charge that it held. A relaxation stops, often at its first step in the second functional, once it is predicted to gain under 4 meV more in the first or 8 meV in the second, and that gain is counted. One that runs out of steps may have up to 50 meV left. The size correction (after Kumagai and Oba) uses a static permittivity of 4.0 to 4.6 by axis.", "Aligned by the mean electrostatic potential, HSE06's valence-band top lies 0.46 eV below r²SCAN+rVV10's, and its conduction-band bottom 0.39 eV above r²SCAN+rVV10's, whose gap is 2.68 eV with the supercell's settings. The chemical potentials are bounded by the crystal's competing phases, calculated in our DFT code with r²SCAN+rVV10 at 0 K, and by H₂, N₂ and O₂ at 1000 K and 1 bar, with free energies from CODATA and the NIST-JANAF tables. Any lower form of its own formula is ignored. These energies put the crystal 294 meV per atom above its competing phases of other formulas, so it is taken as level with them, which narrows the chemical potentials' range or fixes them. No growth is in equilibrium with so unstable a crystal. Its own atoms' chemical potentials are on average 0.29 eV higher than those that are used, and one element's may be many times that, which could shift a limit either way. By that average the C₁₂N₂H₆O₆ vacancy, which sets the p-type limit, would cost 7.6 eV more. So that limit doesn't count as a value, by any hybrid's band edges. By that average the C₁₂N₂H₆O₆ vacancy, which sets the n-type limit, would cost 7.6 eV more. So that limit doesn't count as a value, by any hybrid's band edges.", "p-type limit, only for information: 4.41 eV, counted from the valence-band top into the gap. With the Fermi level there, the C₁₂N₂H₆O₆ vacancy (2+) costs nothing. This is with chemical potentials, counted from the elements at 0 K, of −0.46 eV for N, −0.42 eV for H, −0.64 eV for Cd, 0.00 eV for C and −2.36 eV for O, in equilibrium with elemental C, solid CdCO₃ from the Materials Project, solid (NH₄)₄(CO₃)(HCO₃)₂·H₂O from the Materials Project, solid H₂O from the Materials Project and solid NH₄HCO₃ from the Materials Project. By these energies the crystal can't form from H₂, N₂ and O₂ at 1000 K and 1 bar (−0.71 eV for H, −1.03 eV for N and −1.10 eV for O), so the growth that needs the least of those gases is taken, whether or not it is the best. For p-type doping it is usually the worst.", "In that growth, with the Fermi level at the valence-band top, the formation energies, in the order in which the donors would pin it, are −8.82 eV for the C₁₂N₂H₆O₆ vacancy (2+), −2.84 eV for H on O (+), −1.71 eV for the N vacancy (+), −1.24 eV for interstitial H (+), −1.04 eV for N on C (+), −1.53 eV for interstitial Cd (2+), −0.73 eV for C on N (+), −0.43 eV for H on N (+, spin 1/2), −0.28 eV for Cd on H (+), −0.43 eV for Cd on O (2+), −0.31 eV for H on N (2+), −0.29 eV for the O vacancy (2+), 0.15 eV for interstitial Cd (+, spin 1/2), 0.40 eV for O on C (2+), 0.42 eV for the O vacancy (+, spin 1/2), 0.62 eV for H on C (+), 0.83 eV for O on C (+, spin 1/2), 1.96 eV for interstitial C (2+), 2.23 eV for Cd on C (2+), 1.24 eV for the H vacancy (+), 1.32 eV for interstitial N (+), 1.59 eV for N on O (+), 1.65 eV for interstitial C (+, spin 1/2), 1.71 eV for O on H (+), 3.93 eV for N on H (2+), 4.19 eV for C on O (2+), 4.44 eV for interstitial O (2+), 2.41 eV for N on H (+, spin 1/2), 3.66 eV for Cd on C (+, spin 1/2), 3.70 eV for O on N (+), 4.11 eV for C on O (+, spin 1/2), 5.04 eV for Cd on N (+) and 7.96 eV for O on Cd (+, spin 1/2). Where a defect costs more at a greater charge, by these energies it never takes that charge with the Fermi level in the gap. For a lower form of the O vacancy (2+), a lower form of N on H (2+), N on Cd (+), a lower form of Cd on N (+), Cd on N (3+), a lower form of Cd on C (2+), Cd on C (4+), a lower form of Cd on O (2+), Cd on O (4+), C on H (+), C on H (3+), C on Cd (2+) and a lower form of C on O (2+) there is only a rough estimate from PBEsol, by which each would pin the Fermi level later. Around the C₁₂N₂H₆O₆ vacancy (2+), one H atom nearby moves 1.0 Å.", "n-type limit, only for information: 4.67 eV, counted from the conduction-band bottom into the gap. With the Fermi level there, the C₁₂N₂H₆O₆ vacancy (−, spin 1/2) costs nothing. This is in the same growth.", "In that growth, with the Fermi level at the conduction-band bottom, the formation energies, in the order in which the acceptors would pin it, are −4.67 eV for the C₁₂N₂H₆O₆ vacancy (−, spin 1/2), −2.26 eV for C on N (−), −4.49 eV for the C₁₂N₂H₆O₆ vacancy (2−), −0.74 eV for H on O (−), −0.71 eV for H on N (2−), −0.17 eV for H on N (−, spin 1/2), −0.05 eV for O on H (−), −0.04 eV for the N vacancy (−), −0.01 eV for H on C (−), 0.18 eV for interstitial H (−), 0.22 eV for N on O (−), 1.24 eV for the C vacancy (2−), 0.67 eV for the H vacancy (−), 0.68 eV for H on Cd (−), 1.36 eV for the Cd vacancy (2−), 0.70 eV for the C vacancy (−, spin 1/2), 0.79 eV for N on C (−), 1.76 eV for interstitial O (2−), 1.88 eV for O on C (2−), 2.15 eV for Cd on N (2−, spin 1/2), 2.21 eV for interstitial C (2−), 2.42 eV for N on H (2−), 1.31 eV for O on C (−, spin 1/2), 4.23 eV for Cd on N (3−), 3.32 eV for C on O (2−), 1.71 eV for interstitial N (−), 1.72 eV for interstitial O (−, spin 1/2), 3.68 eV for Cd on C (2−), 1.98 eV for N on H (−, spin 1/2), 2.05 eV for interstitial C (−, spin 1/2), 7.93 eV for N on Cd (3−), 5.36 eV for O on Cd (2−), 5.49 eV for Cd on O (2−), 6.39 eV for C on Cd (2−), 3.21 eV for Cd on C (−, spin 1/2), 6.47 eV for N on Cd (2−, spin 1/2), 3.24 eV for C on O (−, spin 1/2), 3.36 eV for Cd on H (−), 3.40 eV for C on H (−), 3.59 eV for the Cd vacancy (−, spin 1/2), 4.61 eV for Cd on O (−, spin 1/2), 6.09 eV for O on Cd (−, spin 1/2), 6.49 eV for C on Cd (−, spin 1/2) and 6.53 eV for N on Cd (−). Where a defect costs more at a greater charge, by these energies it never takes that charge with the Fermi level in the gap. For a lower form of H on Cd (−), Cd on N (−), a lower form of C on O (2−), O on N (−) and O on N (3−) there is only a rough estimate from PBEsol, by which each would pin the Fermi level later. Around the C₁₂N₂H₆O₆ vacancy (−, spin 1/2), one Cd atom nearby moves 1.1 Å.", "HSE06 often falls short in a gap this wide. DD-RSH-CAM, a hybrid whose exact exchange follows the crystal's screening in r²SCAN, puts the band edges 5.3 eV apart, by our DFT code and without spin–orbit coupling. In oxides that is often 0.5 eV or more too wide. With its edges in place of HSE06's, the same defects would give a p-type limit of 5.42 eV and an n-type limit of 5.38 eV. In our tests on four oxides and nitrides, published n-type limits lay within about 0.2 eV of DD-RSH-CAM's, and three p-type ones between the two hybrids'.", "The N vacancy (3+), the N vacancy (2+), the H vacancy (3+), the H vacancy (2+), the Cd vacancy (2+), the Cd vacancy (+), the C vacancy (2+), the C vacancy (+), the O vacancy (4+), the O vacancy (3+), the C₁₂N₂H₆O₆ vacancy (4+), the C₁₂N₂H₆O₆ vacancy (3+), the H₂O vacancy (2+), the H₂O vacancy (+), interstitial N (3+), interstitial N (2+), interstitial H (3+), interstitial H (2+), interstitial Cd (4+), interstitial Cd (3+), interstitial C (4+), interstitial C (3+), interstitial O (4+), interstitial O (+), interstitial O (3+), N on H (4+), N on H (3+), N on Cd (3+), N on Cd (2+), N on C (3+), N on C (2+), N on O (3+), N on O (2+), H on N (4+), H on N (3+), H on Cd (+), H on C (3+), H on C (2+), H on O (3+), H on O (2+), Cd on H (3+), Cd on H (2+), C on N (3+), C on N (2+), C on Cd (4+), C on O (4+), C on O (3+), O on N (3+), O on N (2+), O on H (3+), O on H (2+), O on Cd (2+), O on C (4+) and O on C (3+) are left out, since each doesn't hold that charge here, and takes electrons from the valence band or from distant atoms. The N vacancy (3−), the N vacancy (2−), the H vacancy (3−), the H vacancy (2−), the Cd vacancy (4−), the Cd vacancy (3−), the C vacancy (4−), the C vacancy (3−), the O vacancy (2−), the O vacancy (−), the C₁₂N₂H₆O₆ vacancy (4−), the C₁₂N₂H₆O₆ vacancy (3−), the H₂O vacancy (2−), the H₂O vacancy (−), interstitial N (3−), interstitial N (2−), interstitial H (3−), interstitial H (2−), interstitial Cd (2−), interstitial Cd (−), interstitial C (4−), interstitial C (3−), interstitial O (4−), interstitial O (3−), N on H (4−), N on H (3−), N on C (3−), N on C (2−), N on O (3−), N on O (2−), H on N (4−), H on N (3−), H on Cd (3−), H on Cd (2−), H on C (3−), H on C (2−), H on O (3−), H on O (2−), Cd on H (3−), Cd on H (2−), Cd on C (4−), Cd on C (3−), Cd on O (4−), Cd on O (3−), C on N (3−), C on N (2−), C on H (3−), C on H (2−), C on Cd (4−), C on Cd (3−), C on O (4−), C on O (3−), O on N (5−), O on N (4−), O on H (3−), O on H (2−), O on Cd (4−), O on Cd (3−), O on C (4−) and O on C (3−) are left out, since each doesn't hold that charge here, and gives electrons to the conduction band or to distant atoms. Whether a defect holds a charge was tested only in PBEsol or r²SCAN, so a state that is left out might be held with the Fermi level between r²SCAN's band edge and HSE06's. One of the runs for each of interstitial N (3+), interstitial H (3+), interstitial C (2+), interstitial C (4+), interstitial O (2+), N on H (2+), Cd on H (3+), C on H (3+), O on Cd (2+), interstitial N (−), interstitial N (3−), interstitial O (2−) and N on H (2−) gave no usable energy, so a cheaper form may have been missed. A hole or an electron in a wide orbital that is made of a band's own states is taken to move with that band's edge from r²SCAN to HSE06. The formation energies above include that change, which is 0.93 eV for N on H (2+), 0.46 eV for O on Cd (+, spin 1/2), 0.46 eV for the Cd vacancy (−, spin 1/2), 0.39 eV for N on Cd (2−, spin 1/2), 0.77 eV for Cd on H (−), 0.77 eV for Cd on O (2−) and 0.39 eV for Cd on O (−, spin 1/2).", "The remaining notes are on the crystal's structure and ground state.", "Its volume ends 6% smaller than in the measured structure from which it began. The calculation leaves out thermal and zero-point expansion."]}, "run_times": {"this_property": ["Our DFT code, r²SCAN single point, 2 runs (66 atoms): 14 s (18 k-points) and 15 s (75 k-points) on 16 vCPUs (AMD EPYC).", "Our DFT code, r²SCAN single point with band energies, 4 runs (66 atoms): from 11 s (18 k-points, bands at 10 k-points) to 20 s (18 k-points, bands at 46 k-points) on 16 vCPUs, summing to 62 s.", "Our DFT code, HSE06 single point with band energies (66 atoms, 18 k-points, bands at 3 k-points): 5.5 min on 32 vCPUs (Intel Xeon).", "Our DFT code, r²SCAN DFPT Γ-point phonons, permittivity and Born charges with their ground state (66 atoms, 24 k-points, further k-points of its own for the field's response): 4.6 min on 16 vCPUs (Intel Xeon).", "pydefect, finite-size charge corrections, 621 runs: 1 to 5 s each on 4 vCPUs, summing to 25 min.", "Our DFT code, r²SCAN DFPT permittivity and Born charges with their ground state (66 atoms, 24 k-points, further k-points of its own for the field's response): 84 s on 16 vCPUs (Intel Xeon).", "Our DFT code, RPA@r²SCAN dielectric matrix at one q-point with its ground state (66 atoms, 2 k-points, 2,661 empty bands, 100 eV screening cutoff): 5.8 min on 16 vCPUs (Intel Xeon).", "Our DFT code, DD-RSH-CAM single point (66 atoms, 18 k-points): 3.5 min on 32 vCPUs (Intel Xeon).", "Our DFT code, DD-RSH-CAM's screened stand-in single point with band energies (66 atoms, 18 k-points, bands at 3 k-points): 5.8 min on 32 vCPUs (Intel Xeon).", "Its runs, timed or not, include those on the perfect crystal, and any on an element, but not those behind its hull of competing phases."]}}